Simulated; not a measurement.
{"formula": "Sr4Mg3", "space_group": "I4/mmm", "property": "Bader charges", "method": {"name": "r²SCAN, with Bader's analysis of the density", "program": "our DFT code", "known_error": "In our tests on over 100 crystals, our DFT code's and VASP's mean charges of an element differed by 0.01 e in the median, and by about 0.3 e at most, in perchlorates, where our DFT code's match a calculation with all the electrons."}, "notes": ["Sites are numbered by element in the order of the structure's list, and are given only where an element's atoms differ by 0.05 e or more.", "A Bader charge is not an oxidation state: in a salt it's usually smaller, and in an alloy it also counts how the atoms share the space.", "Our own script averages the atoms' charges, and gives any maximum of the density on a bond between two like atoms of a non-metal or metalloid to those atoms.", "Electrons between the atoms, as in an electride, count as an atom's unless the density has a maximum there."], "values": {"mean_charges_e": {"Sr": 0.91, "Mg": -1.21}, "charges_of_unlike_sites_e": {"Mg1": -1.91, "Mg2": -0.87}, "mean_basin_volumes_Å3": {"Sr": 32.6, "Mg": 50.4}}, "structure": {"cell": {"a": 4.101, "c": 33.468}, "sites": [["Sr", "4e", 0, 0, 0.1617], ["Sr", "4e", 0, 0, 0.4361], ["Mg", "2a", 0, 0, 0], ["Mg", "4e", 0, 0, 0.2713]], "relaxed_in": "r²SCAN", "starting_structure": "a calculated one from the Alexandria database"}, "ground_state": {"method": "r²SCAN", "program": "our DFT code", "energy_above_hull_meV_per_atom": 61, "magnetic_order": "none"}, "run_times": {"this_property": ["Our DFT code, r²SCAN single point with Bader charges (7 atoms, 288 k-points): 15 s on 4 vCPUs (AMD EPYC)."]}}